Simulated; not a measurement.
{"formula": "CsNpSeF2", "space_group": "Cmcm", "property": "band gap", "method": {"name": "HSE06, without phonons or spin–orbit coupling", "program": "dft"}, "notes": ["HSE06 exaggerates a metal's splitting of the spins, and can make a half-metal of one that really has no such gap, or no moments.", "The calculation keeps the crystal's symmetry, so it could miss a gap that needs orbitals or charges to order, or atoms to pair.", "The remaining notes are on the crystal's structure and ground state.", "A partly filled 5f shell has several states in r²SCAN, and a calculation can end in one that is up to 0.1 eV per atom above the lowest, with another gap and another ranking of the magnetic orders.", "The ground state's moments on neptunium are the spins alone, without the orbital moments that spin–orbit coupling brings. The real moments on neptunium, and their order, may be quite different, or they may vanish.", "r²SCAN+rVV10 can give a metal moments that are too large, or that the real one lacks, and can choose the wrong order."], "caution": "Some of these results are doubtful; see the notes after them.", "values": {"band_gap_eV": 0.0, "gap_of_one_spin_eV": 3.21}, "structure": {"cell": {"a": 4.203, "b": 14.764, "c": 8.291}, "sites": [["Cs", "4c", 0, 0.2641, 0.25], ["Np", "4a", 0, 0, 0], ["Se", "4c", 0, 0.5273, 0.25], ["F", "8f", 0, 0.1481, 0.5469]], "relaxed_in": "r²SCAN+rVV10", "starting_structure": "a calculated one from the Alexandria database"}, "ground_state": {"method": "r²SCAN+rVV10", "program": "dft", "energy_above_hull_meV_per_atom": 66, "band_gap_eV": 0.0, "band_gap_with_spin_orbit_eV": 0.0, "magnetic_order": "ferromagnetic", "kind_of_order_is_decided_in_this_method": false}, "notes_on_the_results": {"notes": ["The bands touch, cross or nearly do, so any gap is under 0.05 eV.", "The band edges aren't followed once the gap has closed, so how far the bands overlap or have crossed is unknown.", "It is a half-metal in HSE06: the minority spin has a gap of 3.21 eV, with the Fermi level about 2.3 eV above the gap's lower edge.", "In r²SCAN+rVV10 it is a half-metal too.", "The remaining notes are on the crystal's structure and ground state.", "The magnetic order is undecided, since the lowest states are too close to rank with confidence.", "r²SCAN puts the filled 5f levels of neptunium too high and the empty ones too low, which can close a gap, and then makes its magnetic order unreliable. Such salts are usually insulators, so the real crystal may well have a gap.", "Spin–orbit coupling takes the ground state's density of states at the Fermi level from 0.04 to 0.06 per eV per atom."], "on_the_method": {"known_error": "In our tests HSE06 and r²SCAN disagreed on which magnets are half-metals, as on Co₂MnSi and Co₂FeSi, and we have no test of one spin's gap against measurement."}}, "run_times": {"this_property": ["HSE06 single point with band energies, 6 runs (10 atoms, 80 k-points, spin-polarised): from 31 min (bands at 7 k-points) to 80 min (bands at 11 k-points) on 16 vCPUs (Intel Xeon), summing to 5.0 h.", "HSE06 single point with band energies (10 atoms, 80 k-points, bands at 3 k-points, spin-polarised): 3.5 min on 32 vCPUs (AMD EPYC).", "PBEsol+U single point, 2 runs (10 atoms, 12 k-points, spin-polarised): 25 s to 2.7 min each on 4 vCPUs (Intel Xeon).", "PBEsol+U search for the lowest filling of the orbitals (10 atoms, 12 k-points, spin-polarised, light settings): 99 s on 4 vCPUs (Intel Xeon).", "Together these used 82 vCPU-hours."]}}